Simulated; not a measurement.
{"formula": "ScCoAl", "space_group": "Pnma", "property": "magnetic ground state among collinear orders", "method": {"name": "r²SCAN", "program": "dft", "known_error": "On metals of V to Ni other than oxides and halides in our tests, it told rightly whether a magnet has a net moment or is an antiferromagnet in 82 of 96, made strong magnets' net moments 14% too large on average, and gave moments to 13 of 22 that have no magnetic order. Its competing phases and elements may have used any of our builds. Put on one zero, their energies agreed within 0.13 meV per atom in nine of ten, but about one magnetic run in fifty ended in another state."}, "notes": ["The moments are spins alone, and a site's is that within a sphere whose radius is about 0.4 of its atom's shortest bond.", "r²SCAN puts the magnetic metals Cr, Fe and Co too low in energy beside many of their compounds, so one that has been made can seem unstable, most of all where that element is among its competing phases.", "Plain r²SCAN's moments in the antiferromagnetic metals that we tested were about right where the measured ones are large, but 1 to 2 μB too high where those are about 2 μB or less. Plain r²SCAN also gives moments, small or large, to many metals that have no magnetic order."], "caution": "Some of these results are doubtful; see the notes after them.", "values": {"magnetic_order": "antiferromagnetic", "kind_of_order_is_decided_in_this_method": true, "net_moment_μB_per_formula_unit": 0.0, "site_moments_μB": {"Sc": [0.05, -0.05], "Co": [0.76, -0.76]}, "list_of_orders": [{"order": "the ground state's order (spins opposed in none of the Co–Co pairs at 3.58 Å, all at 3.91 Å and all at 6.62 Å)", "energy_meV_per_magnetic_atom": -9.1}, {"order": "spins opposed in none of the Co–Co pairs at 3.58 Å, all at 3.91 Å and none at 6.62 Å", "energy_meV_per_magnetic_atom": -7.6}, {"order": "spins opposed in half of the Co–Co pairs at 3.58 Å, all at 3.91 Å and half at 6.62 Å (0.6 μB on Co)", "energy_meV_per_magnetic_atom": -5.0}, {"order": "no moments", "energy_meV_per_magnetic_atom": 0}]}, "structure": {"cell": {"a": 6.296, "b": 3.91, "c": 7.607}, "sites": [["Sc", "4c", 0.03, 0.25, 0.175], ["Co", "4c", 0.2635, 0.25, 0.8624], ["Al", "4c", 0.1424, 0.25, 0.5522]], "relaxed_in": "r²SCAN", "starting_structure": "a calculated one from the Open Quantum Materials Database"}, "ground_state": {"method": "r²SCAN", "program": "dft", "energy_above_hull_meV_per_atom": 55}, "notes_on_the_results": {"notes": ["By their coarse meshes of k-points, the list's energies can be several meV off.", "Another structure of this formula, one from the Materials Project in space group Amm2, lies 18 meV per atom below the crystal.", "Spins are parallel out to 3.58 Å, and opposed in all of the Co–Co pairs at 3.91 Å and in half at 4.13 Å. DFT often gives a metal weak moments that the real one lacks, so this one's may not be real.", "This is the lowest state found from 14 collinear starts. The list's distances and energies, per Co, are from rougher runs with fewer k-points, on the structure relaxed from parallel spins. With the two compared states relaxed and with the full k-points, this state lies 13.4 meV per Co below the state without moments.", "In its magnetic order, a distortion strains the crystal by up to 0.3%, which is averaged out in the structure that is given."]}}